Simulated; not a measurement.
{"material": "amorphous SiO₂/largely crystalline HfO₂ with an oxide layer of 75% Ga and 25% Sn", "family": "dipole layers between amorphous silica and largely crystalline hafnia", "design": {"dopant": "Ga", "codopant": "Sn", "share": 25}, "added_cations_1e14_per_cm2": {"Ga": 5.44, "Sn": 1.81}, "method": "Learned potentials made this structure. NEP89 quenched the two films, and PET-MAD relaxed them, and then, with every mass set to 25 u, melted the middle of the stack at 5000 K, held it at 3200 K for 4.5 ps, cooled it to 1400 K in 9 ps and then to 100 K, and relaxed it. r²SCAN at 500 eV (PAW, Γ point, dipole correction) then relaxed it for up to 12 steps, towards 0.12 eV/Å. Atoms tagged 0 stayed where the potentials put them, and those tagged 2 moved as one body. The undoped stacks' and crystalline oxides' values were calculated beforehand in the DFT code, with the same PAW files. A threshold shift is the vacuum step of a blank, which is the same stack with a layer of HfO₂, less this stack's.", "check_against_measurements": "This method missed its check: for six elements, differences between mean shifts were 0.32 V off, where 0.25 was allowed and predicting no change gives 0.44. That supports a large change's direction, and not its size. The other quantities are unchecked. No measured shift was compared for Ga. No measured shift was compared for Sn.", "limits": "There is no silicon channel, gate metal or fixed charge, and the layer was put at the interface by hand. The potentials have no explicit long-range electrostatics. PET-MAD's energies favour large dipoles more than r²SCAN's do, so it probably exaggerates differences between layers. The slab's free faces can set its gap. The melt's height is fixed by an assumed volume for each oxide, which the added thickness mostly repeats.", "note": "This is one small glass. Its step scatters from glass to glass by 0.6 to 1.2 V, depending on the layer, so only the mean of many is a prediction. A state's shares are as the DFT code divides it among the atoms, and another division would give other shares.", "zero_of_the_shifts": "The blank only adds HfO₂ to HfO₂, which should shift nothing, yet its vacuum step lies 0.26 ± 0.05 V from that of the stack with no layer, for an unknown cause. So the zero of these shifts is unsure by about that much, and those from the blank were mostly more negative than the measured ones.", "threshold_shift_of_all_cells_V": {"mean": 0.078, "standard_error": 0.067, "cells": 119, "mean_from_the_stack_with_no_layer": 0.344}, "r2SCAN": {"vacuum_step_hafnia_less_silica_eV": -1.656, "slab_gap_eV": 2.802, "highest_filled_state_shares": {"Si": 0.03, "O": 0.95, "Hf": 0.0, "Ga": 0.02, "Sn": 0.0}, "lowest_empty_state_shares": {"Si": 0.05, "O": 0.57, "Hf": 0.02, "Ga": 0.07, "Sn": 0.29}, "threshold_shift_V": 0.389, "largest_force_left_eV_per_angstrom": 0.175, "dopants": {"Ga": {"effective_coordination_number": 4.16, "oxygen_bond_angstrom": 1.89, "share_of_its_oxygens_on_Si": 0.61, "share_of_its_oxygens_on_Hf": 0.28}, "Sn": {"effective_coordination_number": 5.0, "oxygen_bond_angstrom": 2.049, "share_of_its_oxygens_on_Si": 0.6, "share_of_its_oxygens_on_Hf": 0.2}}, "Si_O_Si_bridges": 39, "oxygens_on_one_Si": 18, "O_O_bonds": 0}, "structure_from_the_learned_potentials": {"cell_angstrom": [10.5, 10.5, 29.0], "elements": "Si O Si O O O O O O Si O O Si O O O Si O O O Si O O O Si O O O O O Si O Si Si Si Si Si Si O O O O O Si Si O O O Si O O Si O Si Si O O Si O Si O O O O Si O O O O O Si O O O O Hf O O O O Hf O O Hf O Hf Hf O O O O O Hf O Hf O Hf O Hf Hf Hf O Hf O Hf O Hf O Hf O O Hf O O Hf O Hf O O O O O O Hf Hf Hf Hf O O O O Hf O O O O O O O O O Hf O O Ga Ga O Ga O Sn Ga O O Ga O O O O O O O Sn O Ga O", "tags": "110101100111101110000000111110101111000111001001001010011001101110010001122221121222121211112112111212122211222112112211121112211222222211112212111111111111111111111", "positions_angstrom": [[4.294, 3.965, 15.276], [7.323, 9.373, 15.709], [9.562, 9.841, 6.65], [4.673, 3.447, 12.485], [8.583, 8.67, 6.041], [0.66, 5.893, 14.065], [7.352, 3.37, 12.83], [3.155, 3.699, 8.205], [9.185, 4.072, 5.945], [2.42, 6.62, 10.795], [8.196, 10.5, 12.437], [8.319, 6.761, 15.392], [7.986, 8.413, 9.744], [2.905, 9.26, 7.937], [3.917, 10.238, 10.345], [6.297, 3.474, 10.337], [2.751, 9.372, 9.605], [1.441, 1.63, 7.64], [7.373, 2.01, 6.124], [2.531, 6.176, 7.655], [7.741, 3.559, 6.576], [5.068, 5.57, 7.934], [2.299, 7.861, 5.714], [6.284, 1.317, 8.396], [10.193, 2.364, 15.103], [1.194, 2.86, 9.899], [9.308, 9.349, 9.84], [5.74, 0.999, 11.54], [6.276, 1.146, 14.489], [8.574, 0.166, 7.666], [4.63, 0.893, 14.604], [7.752, 3.458, 8.231], [4.134, 0.706, 11.637], [7.054, 2.468, 9.336], [6.137, 3.946, 11.913], [0.223, 4.604, 13.091], [7.122, 0.737, 7.139], [2.515, 6.272, 6.037], [0.587, 4.054, 7.66], [9.619, 9.439, 14.375], [1.356, 9.82, 10.268], [3.246, 5.396, 10.081], [2.121, 0.061, 5.736], [1.067, 1.28, 6.071], [9.871, 6.732, 11.284], [4.037, 5.784, 5.56], [10.129, 0.573, 5.737], [3.089, 7.876, 10.101], [3.575, 5.255, 8.489], [0.416, 9.106, 7.161], [9.654, 5.353, 12.115], [7.108, 8.424, 6.74], [9.99, 3.486, 13.962], [5.492, 5.781, 6.374], [1.964, 9.177, 6.611], [6.874, 9.326, 10.526], [3.334, 4.989, 14.422], [1.657, 3.068, 8.377], [7.347, 8.009, 8.3], [1.463, 2.366, 11.413], [8.541, 7.006, 10.405], [6.373, 9.893, 6.581], [2.802, 6.482, 12.387], [0.812, 6.582, 10.532], [7.153, 0.309, 11.175], [0.985, 2.749, 5.362], [1.237, 5.369, 5.489], [7.939, 1.44, 10.28], [6.233, 7.219, 6.108], [6.572, 4.59, 6.048], [0.334, 4.105, 6.059], [4.035, 0.254, 13.218], [9.409, 7.029, 18.018], [2.372, 8.192, 21.817], [0.608, 3.258, 23.632], [4.12, 7.078, 22.104], [5.866, 5.672, 21.618], [0.508, 1.66, 19.979], [3.827, 9.75, 19.035], [7.625, 0.451, 23.569], [5.782, 10.458, 19.299], [4.116, 3.262, 23.631], [0.615, 0.449, 23.575], [4.114, 1.827, 22.106], [10.06, 7.989, 12.374], [0.62, 7.075, 22.111], [9.47, 5.728, 19.512], [7.612, 3.261, 23.628], [6.198, 3.89, 18.859], [4.07, 2.391, 14.947], [7.693, 3.622, 16.29], [5.833, 1.456, 17.938], [9.363, 4.411, 23.205], [9.341, 1.507, 17.958], [5.828, 5.787, 19.392], [2.359, 0.415, 21.62], [9.304, 0.18, 19.454], [9.66, 9.461, 17.357], [7.606, 2.638, 18.125], [2.362, 4.41, 23.206], [2.292, 0.439, 19.455], [5.864, 2.943, 21.811], [0.622, 8.159, 18.192], [4.113, 5.702, 23.572], [0.61, 1.825, 22.103], [4.127, 8.51, 23.632], [7.644, 8.314, 17.258], [0.637, 6.975, 19.994], [5.865, 4.412, 23.2], [7.62, 8.511, 23.63], [5.871, 8.195, 21.809], [3.806, 8.87, 16.971], [2.346, 2.076, 18.194], [9.363, 5.671, 21.625], [2.501, 5.929, 19.515], [3.89, 4.5, 19.503], [9.373, 9.663, 23.201], [9.374, 8.193, 21.817], [0.933, 4.702, 19.007], [0.34, 1.299, 11.954], [7.689, 9.501, 19.112], [0.625, 8.508, 23.638], [6.563, 6.374, 17.471], [4.29, 2.901, 18.409], [0.414, 2.924, 18.298], [7.616, 1.827, 22.099], [5.873, 9.66, 23.201], [7.612, 6.53, 19.994], [4.258, 6.951, 19.99], [5.868, 0.418, 21.618], [7.611, 5.703, 23.578], [7.62, 7.078, 22.105], [4.117, 0.451, 23.574], [2.362, 2.939, 21.82], [9.369, 0.418, 21.614], [2.357, 5.667, 21.622], [3.531, 7.628, 15.461], [5.703, 8.887, 17.818], [2.431, 7.26, 18.003], [1.851, 9.788, 17.299], [0.614, 5.7, 23.582], [2.372, 9.66, 23.206], [7.622, 1.482, 19.935], [9.362, 2.945, 21.812], [9.784, 7.479, 14.441], [7.958, 10.455, 14.381], [0.131, 3.222, 16.394], [2.291, 6.617, 14.669], [2.956, 1.795, 11.468], [0.432, 9.94, 15.806], [7.185, 2.842, 14.552], [4.136, 1.547, 20.007], [0.77, 7.884, 15.624], [7.154, 5.411, 15.98], [4.213, 10.408, 15.808], [5.839, 5.565, 12.028], [0.808, 1.178, 14.996], [5.837, 4.46, 14.943], [4.012, 4.116, 16.845], [1.376, 3.776, 12.295], [0.619, 9.621, 19.604], [10.237, 9.983, 11.445], [9.009, 3.925, 18.866], [4.127, 5.202, 12.634], [8.714, 1.615, 14.999]]}, "structure_after_r2SCAN": {"cell_angstrom": [10.5, 10.5, 29.0], "elements": "Si O Si O O O O O O Si O O Si O O O Si O O O Si O O O Si O O O O O Si O Si Si Si Si Si Si O O O O O Si Si O O O Si O O Si O Si Si O O Si O Si O O O O Si O O O O O Si O O O O Hf O O O O Hf O O Hf O Hf Hf O O O O O Hf O Hf O Hf O Hf Hf Hf O Hf O Hf O Hf O Hf O O Hf O O Hf O Hf O O O O O O Hf Hf Hf Hf O O O O Hf O O O O O O O O O Hf O O Ga Ga O Ga O Sn Ga O O Ga O O O O O O O Sn O Ga O", "tags": "110101100111101110000000111110101111000111001001001010011001101110010001122221121222121211112112111212122211222112112211121112211222222211112212111111111111111111111", "positions_angstrom": [[4.427, 4.164, 15.231], [7.704, 9.252, 15.317], [9.562, 9.841, 6.65], [4.753, 3.298, 12.492], [8.583, 8.67, 6.041], [0.714, 5.747, 13.85], [7.447, 3.505, 12.585], [3.155, 3.699, 8.205], [9.185, 4.072, 5.945], [2.461, 6.638, 10.688], [8.324, 10.515, 12.258], [8.555, 6.733, 15.004], [8.059, 8.39, 9.705], [2.905, 9.26, 7.937], [3.997, 10.182, 10.368], [6.182, 3.425, 10.236], [2.842, 9.323, 9.608], [1.441, 1.63, 7.64], [7.373, 2.01, 6.124], [2.531, 6.176, 7.655], [7.741, 3.559, 6.576], [5.068, 5.57, 7.934], [2.299, 7.861, 5.714], [6.284, 1.317, 8.396], [10.431, 2.303, 14.751], [1.13, 2.898, 9.872], [9.381, 9.319, 9.893], [5.844, 0.966, 11.463], [6.481, 1.171, 14.244], [8.574, 0.166, 7.666], [4.856, 1.015, 14.524], [7.752, 3.458, 8.231], [4.231, 0.782, 11.549], [7.05, 2.466, 9.298], [6.106, 3.934, 11.788], [0.339, 4.51, 12.842], [7.122, 0.737, 7.139], [2.515, 6.272, 6.037], [0.587, 4.054, 7.66], [10.049, 9.521, 13.827], [1.463, 9.637, 10.377], [3.267, 5.346, 10.089], [2.121, 0.061, 5.736], [1.067, 1.28, 6.071], [9.95, 6.596, 11.029], [4.037, 5.784, 5.56], [10.129, 0.573, 5.737], [3.265, 7.818, 10.017], [3.575, 5.255, 8.489], [0.416, 9.106, 7.161], [9.834, 5.154, 11.747], [7.108, 8.424, 6.74], [10.044, 3.329, 13.564], [5.492, 5.781, 6.374], [1.964, 9.177, 6.611], [6.931, 9.3, 10.468], [3.322, 4.885, 14.263], [1.657, 3.068, 8.377], [7.347, 8.009, 8.3], [1.576, 2.331, 11.305], [8.587, 6.92, 10.237], [6.373, 9.893, 6.581], [2.769, 6.466, 12.293], [0.893, 6.611, 10.277], [7.24, 0.296, 11.037], [0.985, 2.749, 5.362], [1.237, 5.369, 5.489], [8.0, 1.475, 10.197], [6.233, 7.219, 6.108], [6.572, 4.59, 6.048], [0.334, 4.105, 6.059], [4.049, 0.559, 13.171], [9.816, 6.818, 17.478], [2.805, 7.94, 21.226], [1.042, 3.007, 23.041], [4.554, 6.826, 21.513], [6.299, 5.42, 21.027], [0.913, 1.412, 19.405], [4.208, 9.482, 18.591], [8.058, 0.2, 22.978], [6.169, 10.256, 18.767], [4.55, 3.011, 23.039], [1.048, 0.198, 22.984], [4.547, 1.576, 21.514], [10.111, 7.754, 12.199], [1.054, 6.824, 21.519], [9.9, 5.489, 18.953], [8.046, 3.01, 23.037], [6.571, 3.683, 18.14], [4.462, 2.483, 15.278], [7.985, 3.607, 15.777], [6.271, 1.24, 17.403], [9.796, 4.159, 22.614], [9.794, 1.297, 17.371], [6.24, 5.501, 18.895], [2.792, 0.163, 21.029], [9.726, -0.038, 18.889], [10.032, 9.282, 16.893], [8.023, 2.417, 17.545], [2.796, 4.158, 22.614], [2.68, 0.203, 18.873], [6.298, 2.691, 21.219], [1.031, 7.924, 17.685], [4.546, 5.45, 22.98], [1.044, 1.573, 21.512], [4.56, 8.259, 23.041], [8.026, 8.115, 16.834], [1.102, 6.712, 19.4], [6.299, 4.16, 22.608], [8.053, 8.259, 23.039], [6.304, 7.943, 21.218], [4.186, 8.67, 16.533], [2.734, 1.873, 17.63], [9.797, 5.419, 21.034], [3.004, 5.558, 18.827], [4.378, 4.117, 19.218], [9.807, 9.412, 22.61], [9.807, 7.941, 21.226], [1.324, 4.436, 18.548], [0.521, 1.246, 11.881], [8.086, 9.281, 18.655], [1.058, 8.256, 23.046], [6.917, 6.274, 17.066], [4.684, 2.682, 17.844], [0.829, 2.714, 17.765], [8.049, 1.575, 21.508], [6.306, 9.408, 22.609], [8.045, 6.286, 19.441], [4.666, 6.677, 19.373], [6.301, 0.167, 21.027], [8.045, 5.452, 22.986], [8.054, 6.826, 21.514], [4.55, 0.2, 22.983], [2.795, 2.687, 21.229], [9.802, 0.166, 21.023], [2.79, 5.415, 21.031], [3.789, 7.623, 14.925], [6.092, 8.728, 17.315], [2.83, 7.059, 17.426], [2.214, 9.622, 16.833], [1.048, 5.448, 22.991], [2.805, 9.409, 22.615], [8.069, 1.299, 19.35], [9.796, 2.694, 21.221], [10.017, 7.342, 14.066], [8.212, 10.418, 14.108], [0.41, 3.276, 15.934], [2.431, 6.619, 14.294], [3.088, 1.844, 11.148], [0.776, 9.881, 15.387], [7.48, 2.763, 14.196], [4.561, 1.317, 19.392], [1.043, 7.825, 15.151], [7.407, 5.37, 15.545], [4.522, 10.39, 15.608], [5.662, 5.505, 11.841], [1.113, 1.179, 14.721], [5.888, 4.673, 14.774], [4.034, 4.45, 16.788], [1.631, 3.731, 12.22], [1.015, 9.383, 19.098], [10.35, 9.891, 11.534], [9.39, 3.69, 18.346], [3.991, 4.993, 12.447], [8.961, 1.515, 14.759]]}, "run_times": ["melt and quench of 2 cells with the learned potential PET-MAD, 64 runs (165 atoms): 4,170 to 7,216 s each on 4 vCPUs (AMD EPYC).", "r²SCAN relaxation, 128 runs (165 atoms): 129 to 1,462 s each on 16 vCPUs (AMD EPYC, Intel Xeon).", "HSE06 single point, 4 runs (165 atoms): 573 to 1,313 s each on 16 vCPUs (AMD EPYC, Intel Xeon)."]}